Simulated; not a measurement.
{"formula": "Cu6TaNbS8", "space_group": "P-4m2", "property": "spin–orbit splittings at the band edges", "method": {"name": "r²SCAN with spin–orbit coupling", "program": "dft", "known_error": "In our tests on 11 semiconductors with no atom heavier than tellurium, r²SCAN's split-off energies were typically 5% under the measured ones (in Carrier and Wei, arXiv:cond-mat/0403409), while its gaps are usually too narrow, and its spin splittings have had only one test against measurement (Sakano et al., arXiv:1205.3005)."}, "notes": ["The bands, and so the gap, were made self-consistent with spin–orbit coupling, with no atom moved.", "The remaining notes are on the crystal's structure and ground state.", "r²SCAN puts Cu's and Ag's filled d levels too high, so such a compound's gap is typically 0.6 to 1.1 eV too narrow, and can close."], "structure": {"cell": {"a": 7.763, "c": 5.489}, "sites": [["Cu", "1a", 0, 0, 0], ["Cu", "1b", 0.5, 0.5, 0], ["Cu", "4i", 0.2495, 0.2495, 0.5], ["Ta", "1c", 0.5, 0.5, 0.5], ["Nb", "1d", 0, 0, 0.5], ["S", "4j", 0.243, 0, 0.2569], ["S", "4k", 0.2574, 0.5, 0.2575]], "relaxed_in": "r²SCAN", "starting_structure": "a calculated one from the Materials Project"}, "values": {"r²SCAN_gap_without_the_coupling_eV": 1.87, "r²SCAN_gap_with_the_coupling_eV": 1.84, "valence_top_at": "Z", "conduction_bottom_at": "M", "valence_spin_splitting_meV": 0, "valence_spin_splitting_coefficient_α_eV_Å": "under 0.05", "conduction_spin_splitting_meV": 0, "conduction_spin_splitting_coefficient_α_eV_Å": "under 0.05"}, "ground_state": {"method": "r²SCAN", "program": "dft", "energy_above_hull_meV_per_atom": 0, "magnetic_order": "none"}, "notes_on_the_results": {"notes": ["Without the coupling, the valence edge at Z has three levels within 1.0 meV. With it, the second pair of levels there lies 53 meV lower than the first, and the third 54 meV lower. The closest fit to one threefold level has a split-off energy of 54 meV, with the reverse of the coupling's sign in p orbitals. That doesn't count as a value, since without the coupling another level lies 444 meV lower, and the coupling here may be strong enough to mingle the two.", "Without the coupling, the conduction edge isn't a threefold level that lies clear of the other bands, so it gets no split-off energy.", "Spins at the valence edge: the band's two branches lie within 1 meV of each other. Near Z they have no splitting that is linear in k, or one with a coefficient under 0.05 eV Å.", "Spins at the conduction edge: the band's two branches lie within 1 meV of each other. Near M they have no splitting that is linear in k, or one with a coefficient under 0.05 eV Å. The fit gives about 0.021, which is too small to be resolved here."]}, "run_times": {"this_property": ["r²SCAN+SOC single point with band energies (16 atoms, 45 k-points, with a search for the band edges over many further k-points): 71 s on 16 vCPUs (AMD EPYC)."]}}